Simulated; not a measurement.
{"formula": "ScHf3", "space_group": "Imm2", "property": "orbital make-up of the electronic states", "method": {"name": "r²SCAN, with Löwdin's projections of the states", "program": "our DFT code", "known_error": "In our tests on 61 crystals, our DFT code and VASP agreed within 0.05 eV on a centre and 1 point on a share nine times in ten, but another choice of orbitals often changes a share by 10 to 60% of itself, and typically moves a centre by 0.1 eV, or by 0.3 for an early metal's d and 0.7 for a metal's p."}, "notes": ["Our DFT code projects the states on free atoms' orbitals, made orthogonal by Löwdin's method, and our own script averages over energy, so counts and shares are approximate.", "A shell's centre is the mean energy of the middle 80% of its filled states, over all its element's atoms, and its marks are the means around their 10% and 90% points. Its count includes its share of the bonds, so a formally empty shell has one too.", "Energies are from the Fermi level, and states are counted down to −17 eV. A shell may have gaps between its marks, so its centre is a mean and needn't be a level. Weight in a distant band can pull a mark far out, and the centre too.", "Densities of states are of both spins, and are converged to about 5%, except beside narrow peaks and in dips. Those at the Fermi level are averaged over about 0.1 eV, so beside a steep edge they take in its tail.", "The rest of the states lies in shells that aren't named, such as most elements' outer s, or in no orbital, as between the atoms. Most metals' empty p shells aren't projected on, so their neighbours' counts and shares take in part of that weight.", "The d shell of Sc is wide enough to take in part of the neighbours' states, so its weight in the filled states and at the Fermi level can be too high.", "These states are calculated without spin–orbit coupling, which would split Hf 5d."], "values": {"filled_shells": {"Sc 3d": {"electrons_per_atom": 1.8, "centre_eV": -1.22, "lower_mark_eV": -2.9, "upper_mark_eV": -0.2}, "Hf 5d": {"electrons_per_atom": 3.1, "centre_eV": -1.45, "lower_mark_eV": -3.0, "upper_mark_eV": -0.4}}, "states_at_the_fermi_level_per_eV_per_atom": 0.63, "mean_states_per_eV_per_atom_in_ranges_from_the_fermi_level": {"−1.5 to 0 eV": 1.14, "−0.3 to 0 eV": 0.94, "0 to 0.3 eV": 0.64, "0 to 1.5 eV": 1.23}, "shares_at_the_fermi_level_percent": {"Hf 5d": 68, "Sc 3d": 20, "the rest": 12}, "states_at_the_fermi_level_per_eV_per_atom_of_its_element": {"Sc 3d": 0.5, "Hf 5d": 0.57}}, "structure": {"cell": {"a": 3.217, "b": 10.079, "c": 5.591}, "sites": [["Sc", "2a", 0, 0, 0], ["Hf", "2b", 0, 0.5, 0.0031], ["Hf", "4d", 0, 0.2497, 0.6694]], "relaxed_in": "r²SCAN", "starting_structure": "a calculated one from the Alexandria database"}, "ground_state": {"method": "r²SCAN", "program": "our DFT code", "energy_above_hull_meV_per_atom": 10, "magnetic_order": "none"}, "notes_on_the_results": {"notes": ["Within 1.5 eV of the Fermi level the density of states, per eV and atom and averaged over about 0.1 eV, is highest (1.76) at +1.20 eV. Within 1.5 eV of the Fermi level it is lowest (0.63) at the Fermi level."]}, "run_times": {"this_property": ["Our DFT code, r²SCAN single point with density of states (4 atoms, 12×12×12 k-mesh, 21×21×21 k-mesh for the density of states): 96 s on 16 vCPUs (Intel Xeon)."]}}